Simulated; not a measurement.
{"formula": "K2CdO2", "space_group": "Pbcn", "property": "point defect", "of": {"defect": "O vacancy"}, "method": {"name": "DD-RSH-CAM supercell at one k-point, with the atoms held where r²SCAN left them after a search in PBEsol, and corrected for its size", "program": "VASP 6.6.1, with our DFT code for the band gap and the permittivities, and pydefect 0.10.1 for the correction", "known_error": "Seven anion vacancies' levels were 0.2 eV from measured ones on average."}, "notes": ["Charges from +2 to 0 were calculated, in a supercell of 80 atoms whose images lie 12.3 Å apart. There, at one mean-value k-point, away from Γ, VASP relaxed six defect structures with PBEsol, and then, with r²SCAN, the best at each charge that the defect held. A relaxation stops, often at its first step in the second functional, once it is predicted to gain under 4 meV more in the first or 8 meV in the second, and that gain is counted. One that runs out of steps may have up to 50 meV left. The size correction (after Kumagai and Oba) uses a static permittivity of 8.4 to 11.5 by axis.", "In our tests on nine oxides of Zn, Cd or main-group metals, DD-RSH-CAM's gap was always wider than the measured one, by 0.7 eV on average. So this gap may be too wide, and levels may lie nearer one edge or both than is given.", "The remaining notes are on the crystal's structure and ground state.", "The gap of an oxide of Zn, Cd, In or tetravalent Sn in r²SCAN is often half the real one."], "caution": "Some of these results are doubtful; see the notes after them.", "structure": {"cell": {"a": 9.974, "b": 6.173, "c": 6.196}, "sites": [["K", "8d", 0.1554, 0.102, 0.1087], ["Cd", "4c", 0, 0.5388, 0.25], ["O", "8d", 0.0992, 0.3003, 0.4794]], "relaxed_in": "r²SCAN", "starting_structure": "a measured one from the Crystallography Open Database"}, "values": {"host_band_gap_eV": 4.33, "stable_charges": [2, 1, 0], "further_charges_may_be_stable": true, "transition_levels": [{"charges": "+2/+1", "above_valence_band_eV": 2.09, "below_conduction_band_eV": 2.25}, {"charges": "+1/0", "above_valence_band_eV": 2.9, "below_conduction_band_eV": 1.43}]}, "ground_state": {"method": "r²SCAN", "program": "our DFT code", "energy_above_hull_meV_per_atom": 0, "magnetic_order": "none"}, "notes_on_the_results": {"notes": ["VASP then ran DD-RSH-CAM on three of the defect's structures and on the perfect cell, with the atoms held. Those are the states that were stable in r²SCAN or might become so, and the hybrid hasn't tested any other charge. The valence-band top is the perfect cell's highest level, moved by r²SCAN's step from its k-point to the true top, and the gap of 4.3 eV is DD-RSH-CAM's by our DFT code. DD-RSH-CAM's share of exact exchange falls from 100% at short range to 30% at long range, which is the inverse of the crystal's electronic permittivity, and is half way between at 0.4 Å.", "As the Fermi level rises through the gap, the defect's charge goes from +2 to +1, then 0. (+2/+1) lies 2.09 eV above the valence-band top and 2.25 eV below the conduction-band bottom. (+1/0) lies 2.90 eV above the valence-band top and 1.43 eV below the conduction-band bottom. No negative state was found to be stable in the gap.", "Counting from the valence-band top, the study from r²SCAN's energies, in HSE06's gap of 2.7 eV, has (+2/+1) at 1.04 eV; (+1/0) at 1.68 eV. That puts (+2/+1) 1.69 eV and (+1/0) 1.05 eV below HSE06's conduction-band bottom.", "At a charge of +2, its 2 nearest Cd (at first 2.19 to 2.27 Å away) move about 0.3 Å outwards, and its 2 nearest K (at first 2.65 Å away) move about 0.15 Å outwards. At a charge of +1, with one unpaired electron and 41% of the atoms' spin on one O, its 2 nearest Cd (at first 2.19 to 2.27 Å away) move by under 0.05 Å on average, and its 2 nearest K (at first 2.65 Å away) move about 0.1 Å outwards. At a charge of 0, its 2 nearest Cd (at first 2.19 to 2.27 Å away) move about 0.2 Å inwards, and its 2 nearest K (at first 2.65 Å away) move about 0.1 Å outwards.", "No run was made at a negative charge, since the search stops where PBEsol shows no level of the defect's own for more electrons, so such a state isn't ruled out.", "The remaining notes are on the crystal's structure and ground state.", "Learned potentials relaxed some other structures of this formula and put them higher, and DFT didn't calculate them, so one may still be lower."]}, "run_times": {"this_property": ["Our DFT code, r²SCAN DFPT permittivity and Born charges with their ground state (20 atoms, 36 k-points, further k-points of its own for the field's response): 5 s on one H100 GPU.", "Our DFT code, RPA@r²SCAN dielectric matrix at one q-point with its ground state (20 atoms, 2 k-points, 1,591 empty bands, 150 eV screening cutoff): 80 s on 16 vCPUs (Intel Xeon).", "Our DFT code, DD-RSH-CAM single point (20 atoms, 24 k-points): 84 s on 16 vCPUs (Intel Xeon).", "Our DFT code, r²SCAN single point (20 atoms, 24 k-points): 21 s on 4 vCPUs (Intel Xeon).", "Our DFT code, HSE06 single point (20 atoms, 24 k-points): 69 s on 16 vCPUs (AMD EPYC).", "Our DFT code, r²SCAN single point with band energies (20 atoms, 75 k-points, bands at 4 k-points): 37 s on 4 vCPUs (Intel Xeon).", "Our DFT code, r²SCAN DFPT Γ-point phonons, permittivity and Born charges with their ground state (20 atoms, 36 k-points, further k-points of its own for the field's response): 97 s on 16 vCPUs (AMD EPYC).", "pydefect, finite-size charge corrections, 8 runs: 2 s each on 4 vCPUs, summing to 16 s.", "Its runs, timed or not, include those on the perfect crystal, and the semilocal search for the defect's structures."]}}